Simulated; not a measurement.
{"formula": "ZnS", "space_group": "F-43m", "property": "point defect", "of": {"defect": "Zn on S's site"}, "method": {"name": "r²SCAN supercell at one k-point, searched from several starting structures in PBEsol, corrected for its size, and set against HSE06's band edges, with the energies of the states that are stable or nearly so from a larger supercell of 128 atoms", "program": "VASP 6.6.1, with our DFT code for the band edges and the permittivity, and pydefect 0.10.1 for the correction", "known_error": "This sort of defect wasn't checked systematically, but donors' levels deeper than 0.1 eV were 0.4 eV from measured ones on average, and anion vacancies' 0.6 eV; formation energies were 0.5 eV off for Schottky and Frenkel pairs, nearly all in halides, and a like calculation of neutral oxygen vacancies was 0.8 eV off; those tests had no larger supercell."}, "notes": ["The remaining notes are on the crystal's structure and ground state.", "The gap in r²SCAN is typically 20 to 30% too narrow, by our tests."], "caution": "Some of these results are doubtful; see the notes after them.", "structure": {"cell": {"a": 5.39}, "sites": [["Zn", "4a", 0, 0, 0], ["S", "4c", 0.25, 0.25, 0.25]], "relaxed_in": "r²SCAN", "starting_structure": "a measured one from the Crystallography Open Database"}, "values": {"host_band_gap_eV": 3.37, "stable_charges": null, "transition_levels": [{"charges": "+2/+1", "above_valence_band_eV": 1.74, "below_conduction_band_eV": 1.63}, {"charges": "+1/0", "above_valence_band_eV": 2.06, "below_conduction_band_eV": 1.31}, {"charges": "0/-1", "above_valence_band_eV": null, "below_conduction_band_eV": null}], "formation_energy_with_fermi_level_at_valence_band_top_eV": {"+2": -0.52, "+1": 1.23, "0": 3.28, "-1": null, "-2": 9.78}, "formation_energy_with_fermi_level_in_mid_gap_eV": 2.85, "growth_for_these_energies": {"favours_the_defect": "most", "chemical_potentials_from_elements_at_0_K_eV": {"Zn": 0.0, "S": -1.96}, "in_equilibrium_with": ["elemental Zn"]}, "opposite_growth": {"chemical_potentials_from_elements_at_0_K_eV": {"Zn": -1.96, "S": 0.0}, "in_equilibrium_with": ["elemental S"], "adds_to_formation_energy_eV": 3.93}, "unpaired_electrons": {"+2": 0, "+1": 1, "0": 0, "-1": 1}, "capture_of_a_carrier": {"charge_before": 1, "captures": "hole", "zero_phonon_line_eV": 1.74, "relaxation_energy_eV": 0.56, "mean_phonon_energy_meV": 23, "huang_rhys_factor": 24.9, "classical_barrier_to_nonradiative_capture_eV": 0.62, "emission_peak_if_radiative_eV": 1.18, "emission_width_at_300_K_eV": 0.41}}, "ground_state": {"method": "r²SCAN", "program": "our DFT code", "energy_above_hull_meV_per_atom": 0, "magnetic_order": "none"}, "notes_on_the_results": {"notes": ["Charges from +2 to −4 were calculated, in a supercell of 54 atoms whose images lie 11.4 Å apart. There, at one mean-value k-point, away from Γ, VASP relaxed 22 defect structures with PBEsol, and then, with r²SCAN, the best at each charge that the defect held. A relaxation stops, often at its first step in the second functional, once it is predicted to gain under 4 meV more in the first or 8 meV in the second, and that gain is counted. One that runs out of steps may have up to 50 meV left. The size correction (after Kumagai and Oba) uses a static permittivity of 8.5.", "Aligned by the mean electrostatic potential, HSE06's valence-band top lies 0.46 eV below r²SCAN's, and its conduction-band bottom 0.20 eV above r²SCAN's, whose gap is 2.71 eV with the supercell's settings. Unless it is said below, a deep level stays put while those edges move, so its depth changes by that edge's shift.", "With r²SCAN, VASP also relaxed the states that are stable or nearly so in a larger supercell, of 128 atoms whose images lie 15.2 Å apart, and corrected them likewise. That changed their energies by −0.01 eV at +2, +0.11 eV at +1, +0.01 eV at 0, −0.24 eV at −1 and +0.14 eV at −2. The results include those changes, while the structures, the relaxation that follows a capture and any other state's energy are the first cell's. Counting from the valence-band top, the first cell alone gave (+2/+1) at 1.62 eV; (+1/0) at 2.16 eV; (0/−1) at 2.97 eV. Not all of that is settled. A still larger cell might move (+2/+1), (+1/0) and (0/−1) by up to as much again, either way.", "At a charge of −1, with one unpaired electron and 46% of the atoms' spin on three Zn, it has 4 Zn at 2.30 to 2.37 Å, where S had 4 Zn at 2.33 Å. At a charge of 0, it has 4 Zn at 2.36 to 2.47 Å, where S had 4 Zn at 2.33 Å. At a charge of +1, with one unpaired electron and 69% of the atoms' spin on three Zn, it has 4 Zn at 2.47 to 2.73 Å, where S had 4 Zn at 2.33 Å. At a charge of +2, it has 4 Zn at 2.71 to 2.85 Å, where S had 4 Zn at 2.33 Å.", "At a charge of −2 it or the atoms near it can rearrange, but the best such structure that was found misses being stable by 0.40 eV where it comes nearest: it has 3 Zn at 2.38 to 2.57 Å and 2 S at 2.45 to 2.53 Å, where S had 4 Zn at 2.33 Å, and lies 1.8 Å off the site, and one Zn atom has moved 1.8 Å off its site.", "At a charge of +1 the defect can capture a hole from the valence-band top, which frees 1.74 eV. The atoms then move, by 4.0 amu^½ Å in mass-weighted distance, and give 0.56 eV to phonons, so the emission peaks at 1.18 eV. Of that relaxation, 0.13 eV is the correction for the cell's size, mostly for the ions' polarisation beyond it. The motion and its forces are only those within the cell. By the forces that set off that motion, the phonons' mean energy is 23 meV, and so the Huang–Rhys factor is 25. That makes the band 0.27 eV wide at half its height in the cold, and 0.41 eV at 300 K. The two states' parabolas cross 0.62 eV up, which is the classical barrier to capture without light. Any error in HSE06's gap passes into these energies. Stiff modes rule the phonons' mean energy, so the Huang–Rhys factor is a lower bound. In our tests in GaN, this method's emission peaks were 0.15 to 0.9 eV too low.", "A separate search, for the crystal's doping limits, found this defect lower in the first supercell, with a formation energy at the valence-band top of 6.01 eV at a charge of −1. So which charges are stable isn't settled, nor is any level or energy that this undercuts.", "These numbers aren't settled, and are only for information. The charges that came out stable are +2, +1, 0 and −1. With the Fermi level at the valence-band top, the formation energy came out at 6.00 eV at a charge of −1. Counted from the valence-band top, the runs put the level (0/−1) at 2.72 eV.", "With the Fermi level at the valence-band top, the formation energy is 14.14 eV at a charge of −3 and 18.67 eV at −4. By these runs those charges are never stable, and in a larger cell the defect may not keep them.", "With the Fermi level less than 0.26 eV above the valence-band top its energy is below zero, so it would form until it had pushed the Fermi level back.", "Only the nearest neighbours are listed, so longer bonds may be left out. HSE06 often makes so wide a gap too narrow, by a few tenths of an eV or, in the widest, by over 2 eV, so levels may lie further from one edge or both than is given, and one just inside the true gap may be missed. The edges' error also passes into the formation energies of charged states, and of those with a shallow or localised carrier."]}, "run_times": {"this_property": ["Our DFT code, r²SCAN single point (2 atoms, 6×6×6 k-mesh): 4 s on 4 vCPUs (AMD EPYC).", "Our DFT code, HSE06 single point (2 atoms, 6×6×6 k-mesh): 4 s on 16 vCPUs (AMD EPYC).", "Our DFT code, r²SCAN single point with band energies (2 atoms, 432 k-points, bands at 4 k-points): 3 s on 4 vCPUs (AMD EPYC).", "Our DFT code, r²SCAN DFPT Γ-point phonons, permittivity and Born charges with their ground state (2 atoms, 7×7×7 k-mesh, 7×7×7 k-mesh for the density and further k-points of its own for the field's response): 7 s on 4 vCPUs (AMD EPYC).", "pydefect, finite-size charge corrections, 30 runs: 2 to 3 s each on 4 vCPUs, summing to 69 s.", "Its runs, timed or not, include those on the perfect crystal, and any on an element, but not those behind its hull of competing phases."]}}